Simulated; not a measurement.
{"title": "A matched pair for the selective deposition of Ru: RuCp₂, with no inhibitor, on Ru(0001) and on bare HfO₂", "precursor": "RuCp₂ [bis(cyclopentadienyl)ruthenium]", "co-reactant": "H₂ [hydrogen]", "series": ["Selective deposition: each precursor, with no inhibitor, on two surfaces. The first is bare Ru(0001), and the second is bare amorphous HfO₂", "Selective deposition: RuCp₂ [bis(cyclopentadienyl)ruthenium], with no inhibitor, on two surfaces. The first is bare Ru(0001), and the second is each member in turn"], "method": "Plane-wave PAW DFT, on periodic slabs. Learned potentials quenched any glass and proposed the poses and paths, and r²SCAN+rVV10 refined the lowest, so it gives the structures, bond lengths and charges. The other functionals' energies are single points on those structures, with hybrids only where the slab has a gap. A lower pose or path may exist, and only a few sorts of first reaction were searched.", "known_errors": "Such calculations failed our test of whether they predict a measured selectivity. A kinetic rule, which we fixed beforehand, turned their energies into a call of growth on one surface, on the other, or with no selectivity. It was right for 22 of 50 published cases (44%), where always saying “no selectivity” is right for 25. Of the 25 selective cases it got 6 and had 3 backwards, and it called 9 of the other 25 selective. Where all the functionals agreed it was right for 19 of 38. On 24 further cases it got 11, as does that same guess. This tests the slabs, the energies and that rule together, and says nothing of any one energy's accuracy. The simpler comparisons of rates that are given here weren't tested themselves, and neither they nor the methods' agreement should be read as a forecast of whether or where a film grows. Each surface is one small, ideal patch, which is taken to stay as it is. A rate is that of the most reactive site that was found, however scarce, so a face with few such sites can seem as reactive as one with many. Steps, grain boundaries, dirt, later reactions, the precursor's decomposition in the gas and the growth of nuclei are left out, so a ratio of first steps' rates isn't a film's selectivity. This method's transition states missed our check against measurements: r²SCAN+rVV10 put 18 of 19, mostly of small molecules on silicon and metals, lower against the gas than experiments do, and was off by 0.38 eV on average (76% of their mean size, or 3.7 decades in a rate at 250 °C), and rev-vdW-DF2 by 0.30 eV (59%). A second check judged r²SCAN+rVV10's mean errors by pass marks that we fixed beforehand. Its measurements are mostly of small molecules, and its desorptions mostly of weakly bound ones, near 200 K. The 55 free-energy barriers to desorption from metals were 22% off, mostly too high, which passes, but is no better than guessing one value for all (rev-vdW-DF2 was 30% off, mostly too low, and misses). Without Au and Ag r²SCAN+rVV10's error is 32%, which would miss. The 31 on bare oxides and graphite were 18% off, which passes (rev-vdW-DF2 was 29% off, and misses). The 20 prefactors of desorption were 1.5 decades off, mostly too high, which only just passes, but is no better than guessing one value for all. The 16 free-energy barriers to a first reaction on metals were 26% off, mostly too low, which misses (rev-vdW-DF2 was 26% off, mostly too low, and misses). The 14 free-energy barriers to a layer's decomposition on metals were 51% off, mostly too high, which misses, and is no better than guessing one value for all (rev-vdW-DF2 was 50% off, and misses). The worst was four times too high, in a perfect layer that left its fragments no free site, and 3 more layers gave no value. The 10 chances that a precursor reacts at a collision were 4.2 decades off, too high in 8, which misses, and is no better than guessing one value for all (rev-vdW-DF2 was 4.0 decades off, too high in 8, and misses). About half of those references are our estimates from the dose that saturates a face, whereas the calculation is for its best site. The 12 chances that H₂ or CH₄ reacts at a collision with a metal were 1.6 decades off, too high in 12, which passes (rev-vdW-DF2 was 1.0 decades off, too high in 10, and passes). The 43 full layers' densities were 27% off, which misses. On metals the outcome was right for 42 of 43 molecules that react on heating, and 18 of 27 that leave whole, which misses. Another 5 of its slowest cases hadn't ended. No rate was checked for a precursor of Mo, Ru or Hf, on a native oxide, or for any precursor on a layer.", "definitions": "Energies are electronic ones, in eV, with no zero-point term. A binding energy, a top and a reaction energy count from the surface and the molecule apart, and are negative where they lie lower. A reaction's top is its highest saddle, or what stands in for one, and its products may lie higher still. Its barrier is that top above the whole molecule's bound state, as it's given. No barrier was searched between that state and the gas or a path's start, so the desorption barrier is taken as the binding's size. A reaction's values are those of the site where its path was followed, and its product may lie lower at another. A table of the fastest reaction's rates takes each method's own fastest at each temperature. A star marks what is bound to the surface, and ·H a molecule or ligand that has taken up a hydrogen.", "rates": {"about": "Rates are by transition-state theory, from each named method's energies on r²SCAN+rVV10's structures, with a value for each temperature. The spread is the range of the methods' logarithms. rev-vdW-DF2 and optB88-vdW are close kin, so their agreement shows little. Gases are ideal, with their translation, rigid rotation, symmetry number and spin. Calculated vibrations are r²SCAN+rVV10's harmonic ones, of the whole molecule and of the surface's light atoms that it engages. A small imaginary one counts as real, and any under 50 cm⁻¹ is raised to that. Every site is taken to cover 0.2 nm², to match the calculated one, to ignore its neighbours and to trap each molecule that strikes it while it's empty. Desorption follows from that by detailed balance. “At once” marks a constant over kT/h, about 10¹³ s⁻¹, where this theory fails and no spread is given. A reaction's rate is how fast an unreacted site is converted for good, if that were its only reaction. A product can fall back until its by-product leaves, or until a further step uses it up, which is assumed to take a second. Only the time that a site spends unreacted is counted, so a rate can exceed that step's. An H atom that splits off an arriving molecule on a metal is assumed not to return. The rate includes the wait for a molecule, so it can't exceed the collisions, and methods that all reach that limit may still differ on the barrier. Tunnelling, other conformers and a weakly bound molecule's free gliding are left out, so the spread isn't the whole error. These are single steps on an ideal face, and not rates of growth.", "celsius": [150, 250, 350], "pressures_Pa": {"precursor": 10, "co-reactant": 100}}, "surfaces": {"Ru(0001)": {"is": "bare Ru(0001)", "work_function_eV": {"r²SCAN+rVV10": 5.15}}, "bare HfO₂": {"is": "bare amorphous HfO₂", "note": "This is one patch of 1.2 nm² of one glass, whose sites differ from each other and from other patches'.", "slab's_band_edges_from_the_vacuum_eV": {"r²SCAN+rVV10": {"highest_filled": -7.09, "lowest_empty": -2.8}, "HSE06-D3(BJ)": {"highest_filled": -7.79, "lowest_empty": -2.43}}}}, "precursor_on_the_clean_surfaces": {"Ru(0001)": {"cell": "1.01 nm², 64 atoms before the gas, 3×3 k-points and 510 eV", "doubts": ["Some of these results are doubtful; see the notes after them."], "whole_molecule": {"held_by": "3 bonds between its Ru and the face's Ru and 6 bonds between its C and the face's Ru", "shortest_distances_Å": {"its Ru to the face's Ru": 2.47, "its C to the face's Ru": 2.13}, "its_most_stretched_bond": "Ru–C, by 111%", "bader_charge_of_the_bound_molecule_e": -0.47, "binding_energy_eV": {"r²SCAN+rVV10": -2.71, "rev-vdW-DF2": -2.33, "optB88-vdW": -2.21, "spread": "0.50 eV (18%)"}, "vibrations": "calculated"}, "fastest_reaction_by_r²SCAN+rVV10_at_250_C": {"equation": "RuCp₂ → C₁₀H₉Ru* + H*, by C–H scission", "doubts": ["Some of these results are doubtful; see the notes after them."], "sort": "scission of one of its C–H bonds", "lengths_at_its_top_Å": {"C–H, parting": 1.55}, "bader_charge_of_the_gas's_atoms_at_its_end_e": -0.76, "vibrations": "calculated", "log10_prefactor_per_second_at_250_C": 12.5, "notes_on_the_results": {"doubts": ["By r²SCAN+rVV10 at 250 °C its H could return within a second, so its rate holds only if that H is carried off."]}}, "log10_rate_of_the_fastest_reaction_per_site_per_second": {"r²SCAN+rVV10": [4.2, 4.2, 4.1], "rev-vdW-DF2": [4.2, 4.2, 4.1], "optB88-vdW": [4.2, 4.2, 4.1], "spread": [0.0, 0.0, 0.0]}, "notes_on_the_results": {"doubts": ["The bound molecule comes within 2.9 Å of its periodic image, so its energy includes that contact.", "The bound molecule has a bond far longer than in the gas (Ru–C, by 111%), so it's only loosely called whole. Its binding, and the barriers that count from it, are those of a molecule that has already opened or partly come apart."]}}, "bare HfO₂": {"cell": "1.19 nm², 93 atoms before the gas, 1×1 k-points and 540 eV", "whole_molecule": {"held_by": "2 bonds between its C and the face's Hf", "shortest_distances_Å": {"its C to the face's Hf": 2.67}, "bader_charge_of_the_bound_molecule_e": 0.08, "binding_energy_eV": {"r²SCAN+rVV10": -1.21, "rev-vdW-DF2": -0.96, "optB88-vdW": -1.13, "HSE06-D3(BJ)": -1.29, "ωB97M-V": -1.24, "spread": "0.33 eV (27%)"}, "vibrations": "calculated", "desorption": {"log10_prefactor_per_second_at_250_C": 16.7, "log10_rate_constant_per_second": {"r²SCAN+rVV10": [3.6, 6.1, 7.8], "rev-vdW-DF2": [6.5, 8.5, 9.8], "optB88-vdW": [4.5, 6.9, 8.4], "HSE06-D3(BJ)": [2.6, 5.3, 7.1], "ωB97M-V": [3.2, 5.8, 7.6], "spread": [3.9, 3.2, 2.7]}}}, "fastest_reaction_by_r²SCAN+rVV10_at_250_C": {"equation": "RuCp₂ → Ru(C₅H₅)* + C₅H₅*", "doubts": ["Its top is the highest structure on the lowest way through all that DFT's search calculated, and may be no true saddle.", "Some of these results are doubtful; see the notes after them."], "sort": "scission of its Ru–C₅H₅ bond", "lengths_at_its_top_Å": {"Ru–C, parting": 3.45, "Ru–O, forming": 2.12, "C–Hf, forming": 3.41}, "bader_charge_of_the_gas's_atoms_at_its_end_e": 0.1, "vibrations": "calculated", "log10_prefactor_per_second_at_250_C": 13.0, "notes_on_the_results": {"doubts": ["An approximate top stands in for its transition state, so its rate is rough."]}}, "log10_rate_of_the_fastest_reaction_per_site_per_second": {"r²SCAN+rVV10": [-7.7, -5.9, -6.8], "rev-vdW-DF2": [-11.3, -9.9, -10.3], "optB88-vdW": [-7.1, -6.8, -7.8], "HSE06-D3(BJ)": [-7.4, -4.8, -5.6], "ωB97M-V": [-8.5, -6.1, -6.7], "spread": [4.2, 5.1, 4.7]}}}, "co_reactant_on_the_clean_surface": {"Ru(0001)": {"cell": "1.01 nm², 64 atoms before the gas, 3×3 k-points and 510 eV", "doubts": ["Some of these results are doubtful; see the notes after them."], "whole_molecule": {"held_by": "2 bonds between its H and the face's Ru", "shortest_distances_Å": {"its H to the face's Ru": 1.7}, "its_most_stretched_bond": "H–H, by 28%", "bader_charge_of_the_bound_molecule_e": -0.07, "binding_energy_eV": {"r²SCAN+rVV10": -0.68, "rev-vdW-DF2": -0.51, "optB88-vdW": -0.43, "spread": "0.25 eV (37%)"}, "vibrations": "calculated", "desorption": {"log10_prefactor_per_second_at_250_C": 14.7, "log10_rate_constant_per_second": {"r²SCAN+rVV10": [7.1, 8.5, 9.5], "rev-vdW-DF2": [9.1, 10.2, 10.9], "optB88-vdW": [10.1, 11.0, 11.6], "spread": [3.0, 2.5, 2.1]}}}, "fastest_reaction_by_r²SCAN+rVV10_at_250_C": {"equation": "H₂ → H* + H*", "doubts": ["Some of these results are doubtful; see the notes after them."], "sort": "scission of its H–H bond", "lengths_at_its_top_Å": {"H–H, parting": 1.17}, "bader_charge_of_the_gas's_atoms_at_its_end_e": -0.56, "barrier_eV": {"r²SCAN+rVV10": 0.02, "rev-vdW-DF2": 0.03, "optB88-vdW": 0.04, "spread": "0.02 eV"}, "top_eV": {"r²SCAN+rVV10": -0.66, "rev-vdW-DF2": -0.48, "optB88-vdW": -0.38, "spread": "0.28 eV (42%)"}, "reaction_energy_eV": {"r²SCAN+rVV10": -1.38, "rev-vdW-DF2": -1.17, "optB88-vdW": -1.04, "spread": "0.34 eV (25%)"}, "vibrations": "calculated", "notes_on_the_results": {"doubts": ["By r²SCAN+rVV10 at 250 °C its H could return within a second, so its rate holds only if that H is carried off."]}}, "log10_rate_of_the_fastest_reaction_per_site_per_second": {"r²SCAN+rVV10": [6.3, 6.2, 6.2], "rev-vdW-DF2": [6.3, 6.2, 6.2], "optB88-vdW": [6.3, 6.2, 6.2], "spread": [0.0, 0.0, 0.0]}, "notes_on_the_results": {"doubts": ["The bound molecule has a bond far longer than in the gas (H–H, by 28%), so it's only loosely called whole."]}}}, "comparison": {"about": "These are calculated steps on ideal slabs, and no forecast of whether or where a film grows, even where the methods agree. A rule that we built on such steps called 22 of 50 published cases of selective deposition rightly (44%), where always saying “no selectivity” gets 25. What follows comes from the same states as the rates above. The precursor's uptake is how often an empty site gains it for at least a second. Where the bound molecule stays that long, every collision is assumed to count, less any that a calculated saddle before that state turns back. Otherwise it's the collisions times the chance of its likeliest reaction that leaves its central atom there. It has a range where a product can fall back or carry that atom off, or where the whole molecule, if it ignored its neighbours, would fill most sites but leaves within a second, as the further step that uses that state up takes a second or no time. Where r²SCAN+rVV10 has a by-product leave within that second, its calculated exit is the further step, and gives no range.", "log10_of_the_precursor's_uptake_on_Ru(0001)_over_that_on_bare HfO₂": {"r²SCAN+rVV10": ["0.0 to 11.2", 10.1, "8.8 to 11.0"], "rev-vdW-DF2": [15.5, 14.1, "11.7 to 14.5"], "optB88-vdW": [11.1, "9.7 to 11.0", "8.7 to 12.0"], "spread": [15.5, 4.4, 3.5]}, "at_250_C": "By r²SCAN+rVV10, on Ru(0001) the precursor binds by 2.7 eV and stays, and is assumed to be taken up at every collision, which is an upper limit, as any barrier on its way in is left out. On Ru(0001) its bound state already has a bond far longer than in the gas, and so is partly reacted. On bare HfO₂ the precursor is taken up by reacting (RuCp₂ → Ru(C₅H₅)* + C₅H₅*), at very roughly 10^-6 s⁻¹. On bare HfO₂ the top is approximate, so the rate is rough. Its calculated uptake is at least tenfold faster on Ru(0001) by all 3 methods."}}